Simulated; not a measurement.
{"formula": "Eu2ZnGe2OS6", "space_group": "P-42_1m", "property": "relaxed structure and ground state", "method": {"name": "PBE0", "program": "our DFT code", "in_general": "The crystal is relaxed with density functional theory in our DFT code, a plane-wave PAW code, using PBE0, a hybrid functional with a quarter of exact exchange, with spin. DFT starts from a learned potential's guess (PET-MAD or PET-OMat) where that lies near the starting structure, and from the starting structure too where the guess goes far. A few collinear magnetic orders are tried wherever a moment survives, and the relaxation keeps the starting symmetry unless such an order lowers it. All this is at 0 K, for perfectly ordered crystals, without zero-point energy, spin–orbit coupling, a Hubbard U or long-range dispersion forces. Here r²SCAN relaxes each crystal first and searches its magnetic orders. PBE0 then relaxes it again on a coarser k-mesh, and its energy is corrected to the usual mesh by the change that r²SCAN shows between the two. In HSE06, where we tested it, that leaves an error of about 2 meV per atom in an insulator, and up to 20 in a metal. Where both functionals give a crystal no moments and a gap of over 0.15 eV, and r²SCAN shows that the coarser mesh displaces its structure, that is corrected in the same way.", "caveats": ["With divalent europium a hybrid's gap can depend on the code. In HSE06, on the same structures of 18 such crystals, VASP's gap was 6 to about 75% narrower than that of our DFT code, with a median of 13%. The difference was mostly about 0.2 eV, so it matters most in narrow gaps. Our DFT code is probably nearer to HSE06's own result, since its all-electron and PAW gaps agreed within 3% in three such crystals, though no independent code has confirmed that."]}, "notes": ["Eu's 4f electrons are in the valence. Functionals often place such levels poorly, and we haven't tested PBE0 on them."], "structure": {"cell": {"a": 9.435, "c": 6.191}, "sites": [["Eu", "4e", 0.8416, 0.6584, 0.0017], ["Ge", "4e", 0.8737, 0.3737, 0.576], ["Zn", "2b", 0.5, 0.5, 0.5], ["S", "8f", 0.6771, 0.4374, 0.7446], ["S", "4e", 0.8661, 0.3661, 0.2286], ["O", "2c", 0, 0.5, 0.6924]], "relaxed_in": "PBE0", "starting_structure": "a measured one from the Crystallography Open Database", "before_relaxation": {"space_group": "P-42_1m", "cell": {"a": 9.384, "c": 6.151}, "sites": [["Eu", "4e", 0.8422, 0.6578, 0.002], ["Ge", "4e", 0.8729, 0.3729, 0.5793], ["Zn", "2b", 0.5, 0.5, 0.5], ["S", "8f", 0.6759, 0.4372, 0.7482], ["S", "4e", 0.8651, 0.3651, 0.2311], ["O", "2c", 0, 0.5, 0.6976]]}}, "values": {"volume_Å3_per_atom": 22.96, "density_g_per_cm3": 4.36, "formation_energy_eV_per_atom": -1.383, "band_gap_eV": 2.69, "least_direct_gap_eV": 2.74, "magnetic_order": "ferromagnetic", "net_spin_moment_μB_per_formula_unit": 14.0, "largest_atomic_spin_moment_μB": 6.88}, "measured": ["The calculation began from the structure of COD 7249574 (Wang et al., CrystEngComm, 2024, doi:10.1039/D4CE01051E)."], "notes_on_the_results": {"notes": ["Relaxed Eu₂ZnGe₂OS₆: space group P-42_1m, 24 atoms in the primitive cell, 22.96 Å³ per atom, 4.36 g/cm³", "Neighbours: Eu has 1 O at 2.85 Å and 7 S at 3.05 to 3.12 Å. Ge has 1 O at 1.83 Å and 3 S (1 at 2.15 and 2 at 2.21 Å) [GeOS₃ tetrahedron, angles 101 to 117°]. Zn has 4 S at 2.33 Å [ZnS₄ tetrahedron, angles 99 to 115°]. S1 has 1 Ge at 2.21 Å, 1 Zn at 2.33 Å (Ge–S–Zn 111°) and 2 Eu at 3.05 and 3.07 Å. S2 has 1 Ge at 2.15 Å and 3 Eu (2 at 3.10 and 1 at 3.12 Å). O has 2 Ge at 1.83 Å (134° apart) and 2 Eu at 2.85 Å. The shortest Ge–Ge distance is 3.37 Å, Ge–Zn 3.75 Å and Eu–Ge 3.78 Å.", "Formation energy: −1.383 eV per atom, from distorted bcc Eu (space group Cmme, antiferromagnetic in the lowest state that our search found in PBE0), hcp Zn (space group P6_3/mmc), Ge (space group Fd-3m), O₂ molecules and orthorhombic S₈ (space group Fddd).", "Magnetism: undecided, since PBE0 can't rank its best parallel and opposed orders. The results here are for the one that is ferromagnetic, with a net moment of 14.00 μB per formula unit (μ₀M = 0.592 T). The moments within atomic spheres, whose radii are about 0.4 of each atom's shortest bond and so grow with it, are Eu 6.88 μB. r²SCAN searched the magnetic orders from 11 collinear starts, and its best with opposed spins was then relaxed in PBE0 too. In PBE0 that lies within 0.1 meV per Eu of parallel spins, which is too little to rank them. In r²SCAN itself, the best order with opposed spins lies 0.3 meV per Eu below parallel spins. The parallel state has little or no gap there.", "r²SCAN had relaxed the crystal to 22.48 Å³ per atom.", "Band gap (PBE0): 2.69 eV, indirect, from Z to Γ. Both edges belong to the majority spin. The least direct gap within one spin is 2.74 eV, at Γ. On this structure r²SCAN's gap is 0.17 eV, and its least direct gap within one spin is 0.20 eV."]}, "run_times": {"this_calculation": ["The learned potential PET-OMat, first guess at the structure, which DFT may not use (24 atoms): 8 s on 4 vCPUs (Intel Xeon).", "Our DFT code, r²SCAN single point, 7 runs (spin-polarised): from 32 s (24 atoms, 8 k-points) to 92 s (24 atoms, 36 k-points, light settings) on 4 vCPUs (Intel Xeon), summing to 7.5 min.", "Our DFT code, r²SCAN single point, 15 runs (spin-polarised): from 14 s (24 atoms, 24 k-points, light settings) to 86 s (48 atoms, 18 k-points, light settings) on 16 vCPUs, summing to 9.4 min.", "Our DFT code, r²SCAN relaxation (24 atoms, 45 k-points, spin-polarised, 5 steps): 25 s on 16 vCPUs (AMD EPYC).", "Our DFT code, r²SCAN+U single point, 7 runs (spin-polarised): from 43 s (24 atoms, 16 k-points, light settings) to 1.7 min (48 atoms, 8 k-points, light settings) on 4 vCPUs (Intel Xeon), summing to 8.8 min.", "Our DFT code, r²SCAN+U single point, 8 runs (spin-polarised): from 10 s (48 atoms, 2×2×2 k-mesh, light settings) to 77 s (24 atoms, 72 k-points) on 16 vCPUs, summing to 3.7 min.", "Our DFT code, PBE0 single point, 2 runs (24 atoms, spin-polarised): 55 s (8 k-points) and 62 s (16 k-points) on 16 vCPUs (AMD EPYC).", "Our DFT code, PBE0 single point (48 atoms, 4 k-points, spin-polarised): 33 s on 32 vCPUs (AMD EPYC).", "Our DFT code, PBEsol+U single point, 2 runs (spin-polarised): 36 s (24 atoms, 8 k-points) and 41 s (48 atoms, 4 k-points) on 4 vCPUs (Intel Xeon).", "Our DFT code, PBE0 single point (24 atoms, 8 k-points, spin-polarised): 8.7 min on 16 vCPUs (AMD EPYC).", "Our DFT code, PBE0 single point (48 atoms, 4 k-points, spin-polarised): 8.4 min on 32 vCPUs (AMD EPYC).", "Our DFT code, PBE0 relaxation (48 atoms, 4 k-points, spin-polarised, 6 steps): 2.2 min on 32 vCPUs (AMD EPYC).", "Our DFT code, PBE0 relaxation (24 atoms, 8 k-points, spin-polarised, 6 steps): 2.4 min on 16 vCPUs (AMD EPYC).", "Our DFT code, r²SCAN single point with band energies, 2 runs (24 atoms, 72 k-points, spin-polarised): 39 s (bands at 17 k-points) and 69 s (bands at 34 k-points) on 16 vCPUs.", "Our DFT code, PBE0 single point with band energies (24 atoms, 16 k-points, bands at 3 k-points, spin-polarised): 5.5 min on 16 vCPUs (Intel Xeon).", "Together these used 16 vCPU-hours."]}}